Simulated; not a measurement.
{"formula": "Sc2CrHfS6", "space_group": "R3", "property": "magnetic ordering temperature, exchange couplings and magnons", "method": {"name": "r²SCAN linear response, with a classical Monte Carlo", "program": "The DFT code and UppASD 6.0.2"}, "notes": ["These values belong to the calculated collinear order, which may well not be the real one, and another order would have others.", "The spins are turned slightly, with all the electrons free to relax, and the energy is mapped on E = −Σ J e·e over pairs of unit vectors, so a positive J favours parallel spins.", "The model leaves out anisotropy, which can hold a collinear order against a small gain.", "The Curie–Weiss temperature is much rougher than an ordering temperature, and can have the wrong sign where couplings compete.", "A coupling's neighbours are the number of such pairs that an atom of its first site has, on average.", "With the same couplings, quantum spins S would have mean-field and Curie–Weiss temperatures (S + 1)/S times as large as these classical ones.", "The values leave out spin–orbit coupling.", "The remaining notes are on the crystal's structure and ground state.", "r²SCAN can choose the wrong magnetic order, or give one to a crystal that really has none.", "r²SCAN puts the magnetic metals Cr, Fe and Co too low in energy beside many of their compounds, so this crystal's energy above the hull may be too high."], "caution": "Some of these results are doubtful; see the notes after them.", "values": {"neel_temperature_K": null, "mean_field_temperature_K": null, "curie_weiss_temperature_K": 3.3, "model_keeps_the_order": false, "magnon_bandwidth_meV": null, "mean_spins_with_what_they_induce_μB": {"Cr": 3.97}, "chief_couplings": [{"pair": "Cr–Cr", "distance_Å": 6.37, "neighbours": 2, "spins": "opposed", "J_meV": -0.31}, {"pair": "Cr–Cr", "distance_Å": 6.37, "neighbours": 2, "spins": "opposed", "J_meV": 0.18}, {"pair": "Cr–Cr", "distance_Å": 6.37, "neighbours": 2, "spins": "parallel", "J_meV": -0.12}, {"pair": "Cr–Cr", "distance_Å": 6.9, "neighbours": 2, "spins": "parallel", "J_meV": 1.35}, {"pair": "Cr–Cr", "distance_Å": 6.9, "neighbours": 2, "spins": "parallel", "J_meV": 0.28}, {"pair": "Cr–Cr", "distance_Å": 6.9, "neighbours": 2, "spins": "opposed", "J_meV": -0.18}, {"pair": "Cr–Cr", "distance_Å": 9.39, "neighbours": 2, "spins": "opposed", "J_meV": -2.11}, {"pair": "Cr–Cr", "distance_Å": 9.39, "neighbours": 2, "spins": "opposed", "J_meV": 0.86}, {"pair": "Cr–Cr", "distance_Å": 9.39, "neighbours": 2, "spins": "opposed", "J_meV": 0.2}]}, "structure": {"cell": {"a": 6.374, "c": 17.517}, "sites": [["Sc", "3a", 0, 0, 0], ["Sc", "3a", 0, 0, 0.4992], ["Cr", "3a", 0, 0, 0.1902], ["Hf", "3a", 0, 0, 0.6889], ["S", "9b", 0.0245, 0.3511, 0.262], ["S", "9b", 0.0278, 0.6773, 0.7632]], "relaxed_in": "r²SCAN", "starting_structure": "a calculated one from the Alexandria database"}, "ground_state": {"method": "r²SCAN", "program": "dft", "energy_above_hull_meV_per_atom": 59, "magnetic_order": "antiferromagnetic", "kind_of_order_is_decided_in_this_method": false}, "notes_on_the_results": {"notes": ["In this calculation it is an insulator, with a gap of 0.39 eV. That is judged on a k-mesh, between whose points so narrow a gap may close.", "All of one atom's couplings add up to: Cr +5.00 meV. In such a sum each counts as positive where it favours this order. The model fades them out between 7 and 14 Å, and each sum is of the faded ones, though the chief couplings are given whole. Pairs that the crystal's symmetry relates have different couplings in this order, which no Heisenberg model on a rigid lattice would give. One cause may be that the order strains the cell, so that the pairs' lengths differ from those listed by up to 0.17 Å. The couplings are therefore averaged, and then add up to: Cr +2.67 meV. In the model, parallel spins lie 0.90 meV per spin above this order, with the structure held.", "In the model this order is stable against every small turn, so no spiral, canting or other order lies lower. That is for the averaged couplings. With those that were calculated, a small turn lowers this order's energy markedly, so a canted state or another order may lie lower.", "In a classical Monte Carlo (UppASD) it orders at 6.5 K, against 10 K in mean field. The order's stiffness depends on distant couplings, which fade out of the model between 7 and 14 Å, so the Monte Carlo's figure is rough. Couplings that oppose this order cancel 31% of those that favour it. The Monte Carlo's figure is sensitive to errors in that share.", "Magnons, by UppASD's linear spin-wave theory without anisotropy: their band is 2.4 meV wide, and long waves travel at 0.77 km/s in the fastest direction. The long waves' speed in the slowest direction couldn't be settled. But the long waves depend too much on distant couplings for that to be given as a value.", "Since the couplings that were calculated leave this order far from stable, neither its ordering temperatures nor its magnons count as values.", "The response is on a k-mesh of 80 points, with a smearing of 0.05 eV.", "For Cr, Mn, Fe and Ni, r²SCAN's couplings are usually too strong (judging by Alaei et al., arXiv:2504.15764). Classical spins order too low, which partly hides that in the temperature.", "The remaining notes are on the crystal's structure and ground state.", "The magnetic order is undecided, since the lowest states are too close to rank with confidence.", "In its magnetic order, a distortion strains the crystal by up to 2.1% and shifts atoms by up to 0.08 Å, which is averaged out in the structure that is given.", "Without a U, the gap in r²SCAN of a compound with moments on an open d shell can be several times too narrow."]}, "run_times": {"this_property": ["r²SCAN single point (20 atoms, 48 k-points, spin-polarised, light settings): 23 s on 16 vCPUs (AMD EPYC).", "r²SCAN single point with exchange couplings (20 atoms, 80 k-points, spin-polarised): 16 min on 16 vCPUs (Intel Xeon).", "UppASD, classical Heisenberg Monte Carlo temperature scan with the model's ground state and spin waves (2 spins and 54 couplings per cell, supercells of some thousands of spins): 99 s on 2 vCPUs (AMD EPYC).", "Together these used 4.3 vCPU-hours."]}}